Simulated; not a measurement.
{"formula": "Ba3Te2F2", "space_group": "C2/m", "property": "orbital make-up of the electronic states", "method": {"name": "r²SCAN+rVV10, with Löwdin's projections of the states", "program": "our DFT code", "known_error": "In our tests on 61 crystals, our DFT code and VASP agreed within 0.05 eV on a centre and 1 point on a share nine times in ten, but another choice of orbitals often changes a share by 10 to 60% of itself, and typically moves a centre by 0.1 eV, or by 0.3 for an early metal's d and 0.7 for a metal's p."}, "notes": ["Our DFT code projects the states on free atoms' orbitals, made orthogonal by Löwdin's method, and our own script averages over energy, so counts and shares are approximate.", "A shell's centre is the mean energy of the middle 80% of its filled states, over all its element's atoms, and its marks are the means around their 10% and 90% points. Its count includes its share of the bonds, so a formally empty shell has one too.", "What a shell has below the lowest energy that is counted, as in the 2s bands of N, O and F, is left out, so its count can be short.", "Energies are from the valence-band top, and states are counted down to −12 eV, or −17 for Ba 5p and Te 5s. A shell may have gaps between its marks, so its centre is a mean and needn't be a level. Weight in a distant band can pull a mark far out, and the centre too.", "The shares of the highest filled and the lowest empty state are means over any states that are degenerate with them. Those within 0.3 eV can differ, since a flatter band nearby can outweigh that state.", "The rest of the states lies in shells that aren't named, such as most elements' outer s, or in no orbital, as between the atoms. Most metals' empty p shells aren't projected on, so their neighbours' counts and shares take in part of that weight.", "The empty d shell of Ba is projected on for the shares, and not for the counts.", "The d shell of Ba is wide enough to take in part of the neighbours' states, so its weight in the filled states can be too high.", "These states are calculated without spin–orbit coupling, which would split Ba 5p and Te 5p.", "The remaining notes are on the crystal's structure and ground state.", "The gap in r²SCAN+rVV10 is typically 20 to 30% too narrow, by our tests.", "With spin–orbit coupling a gap in r²SCAN+rVV10 is usually too narrow, so it needn't be nearer the real one than the gap without."], "values": {"filled_shells": {"Ba 5p": {"electrons_per_atom": 6.0, "centre_eV": -12.76, "lower_mark_eV": -13.1, "upper_mark_eV": -12.1}, "Te 5s": {"electrons_per_atom": 1.9, "centre_eV": -9.43, "lower_mark_eV": -10.4, "upper_mark_eV": -9.2}, "Te 5p": {"electrons_per_atom": 5.3, "centre_eV": -1.11, "lower_mark_eV": -1.9, "upper_mark_eV": -0.3}, "F 2p": {"electrons_per_atom": 5.7, "centre_eV": -5.17, "lower_mark_eV": -5.5, "upper_mark_eV": -4.7}}, "shares_within_0.3_eV_of_the_valence_band_top_percent": {"Te 5p": 85, "Ba 5d": 11, "the rest": 4}, "shares_within_0.3_eV_of_the_conduction_band_bottom_percent": {"Ba 5d": 85, "Te 5p": 6, "F 2p": 2, "the rest": 7}, "shares_of_the_highest_filled_state_percent": {"Te 5p": 92, "Ba 5d": 1, "the rest": 7}, "shares_of_the_lowest_empty_state_percent": {"Ba 5d": 88, "Te 5p": 4, "F 2p": 2, "the rest": 6}}, "structure": {"cell": {"a": 13.564, "b": 4.586, "c": 8.352, "beta": 123.04}, "sites": [["Ba", "2a", 0, 0, 0], ["Ba", "4i", 0.1822, 0, 0.7314], ["Te", "4i", 0.4325, 0, 0.6601], ["F", "4i", 0.2138, 0, 0.0803]], "relaxed_in": "r²SCAN+rVV10", "starting_structure": "a calculated one from the Alexandria database"}, "ground_state": {"method": "r²SCAN+rVV10", "program": "our DFT code", "energy_above_hull_meV_per_atom": 82, "magnetic_order": "none"}, "notes_on_the_results": {"notes": ["The highest energy at which Ba 5p holds most of the states is −12.38 eV, and the next band begins 2.50 eV above that."]}, "run_times": {"this_property": ["Our DFT code, r²SCAN+rVV10 single point with density of states, 2 runs (7 atoms, 6×6×6 k-mesh, 14×14×14 k-mesh for the density of states): 50 to 52 s each on 16 vCPUs (AMD EPYC).", "Of these, the runs added for the analysis of the shells (methods run: r²SCAN+rVV10) used 14 vCPU-minutes.", "Of these, the runs added for the analysis of the band edges (methods run: r²SCAN+rVV10) used 13 vCPU-minutes.", "A calculation may also rest on runs that weren't added for it."]}}